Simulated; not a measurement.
{"series": "recombinative desorption, as the site changes (reaction: H* + H* → H₂(g); crystal: InSb; face: (110); cover of the other sites: none)", "what_changes": "the site", "about": "These values are gathered from the members' own records, and the series may have further members that aren't given here. A pair of members is compared in the methods that have both. The methods disagree on it if two put it in opposite orders, each by more than any stated margin, and it's otherwise too close to tell if one is within that margin. Signs are counted likewise. A percentage is null where the mean size is within the margin. Agreement between methods doesn't show that they're right.", "quantities": [{"quantity": "the barrier from the lowest earlier minimum on the surface to the saddle, in eV", "methods_and_checks": ["Plane-wave PAW DFT on slabs in the DFT code, with no zero-point terms. A learned potential proposed the structures, r²SCAN+rVV10 converged them, and any other method is a single point on those. This sort of step missed our check against measurements. Against 6 measured barriers to the desorption of H₂ from Si, Ge and diamond, and of HCl and HBr from Ge, with zero-point terms added and the lowest of our mechanisms for each, r²SCAN+rVV10 was off by 0.33 eV on average (15% of their mean size), and too high in 4. On the same structures the error was 0.34 eV (15%) in HSE06-D3(BJ), 0.43 eV (19%) in rev-vdW-DF2, 0.49 eV (21%) in RPBE. Of 8 differences over 0.3 eV between those cases, r²SCAN+rVV10 had the right sign in 8, and was off by 0.63 eV (39%) on average. Most of the references rest on desorption peaks with an assumed prefactor, and are uncertain by about 15%. The largest misses, on diamond, are each for one mechanism. RPBE has no dispersion term, so can put a state that dispersion binds, as it does a large adsorbed molecule, far too high. The methods' agreement is therefore also counted without it."], "members": [{"member": "at two bonded surface atoms (In–H and Sb–H)", "r²SCAN+rVV10": 1.12, "HSE06-D3(BJ)": 1.22, "rev-vdW-DF2": 1.02, "RPBE": 1.02, "ωB97M-V": 1.46}, {"member": "at two top atoms that face each other across a trough (In–H and Sb–H)", "r²SCAN+rVV10": 0.59, "HSE06-D3(BJ)": 0.68, "rev-vdW-DF2": 0.47, "RPBE": 0.5, "ωB97M-V": 0.98}], "agreement": {"margin": 0.03, "all methods but RPBE": {"on_each_member's_sign": {"agree": 2, "disagree": 0}, "on_each_pair's_order": {"agree": 1, "disagree": 0}}, "all methods": {"on_each_member's_sign": {"agree": 2, "disagree": 0}, "on_each_pair's_order": {"agree": 1, "disagree": 0}}, "HSE06-D3(BJ) against r²SCAN+rVV10": {"on_each_member's_sign": {"agree": 2, "disagree": 0}, "on_each_pair's_order": {"agree": 1, "disagree": 0}, "mean_difference": 0.095, "mean_absolute_difference_as_percent_of_the_mean_size": 11.1, "mean_absolute_difference_in_changes_between_members_as_percent_of_their_mean_size": 1.9}, "rev-vdW-DF2 against r²SCAN+rVV10": {"on_each_member's_sign": {"agree": 2, "disagree": 0}, "on_each_pair's_order": {"agree": 1, "disagree": 0}, "mean_difference": -0.11, "mean_absolute_difference_as_percent_of_the_mean_size": 12.9, "mean_absolute_difference_in_changes_between_members_as_percent_of_their_mean_size": 3.8}, "ωB97M-V against r²SCAN+rVV10": {"on_each_member's_sign": {"agree": 2, "disagree": 0}, "on_each_pair's_order": {"agree": 1, "disagree": 0}, "mean_difference": 0.365, "mean_absolute_difference_as_percent_of_the_mean_size": 42.7, "mean_absolute_difference_in_changes_between_members_as_percent_of_their_mean_size": 9.4}, "RPBE against r²SCAN+rVV10": {"on_each_member's_sign": {"agree": 2, "disagree": 0}, "on_each_pair's_order": {"agree": 1, "disagree": 0}, "mean_difference": -0.095, "mean_absolute_difference_as_percent_of_the_mean_size": 11.1, "mean_absolute_difference_in_changes_between_members_as_percent_of_their_mean_size": 1.9}}}, {"quantity": "the largest rise on the whole way from the reactants to the products, any desorption included, in eV", "methods_and_checks": ["Plane-wave PAW DFT on slabs in the DFT code, with no zero-point terms. A learned potential proposed the structures, r²SCAN+rVV10 converged them, and any other method is a single point on those. This sort of step missed our check against measurements. Against 6 measured barriers to the desorption of H₂ from Si, Ge and diamond, and of HCl and HBr from Ge, with zero-point terms added and the lowest of our mechanisms for each, r²SCAN+rVV10 was off by 0.33 eV on average (15% of their mean size), and too high in 4. On the same structures the error was 0.34 eV (15%) in HSE06-D3(BJ), 0.43 eV (19%) in rev-vdW-DF2, 0.49 eV (21%) in RPBE. Of 8 differences over 0.3 eV between those cases, r²SCAN+rVV10 had the right sign in 8, and was off by 0.63 eV (39%) on average. Most of the references rest on desorption peaks with an assumed prefactor, and are uncertain by about 15%. The largest misses, on diamond, are each for one mechanism. RPBE has no dispersion term, so can put a state that dispersion binds, as it does a large adsorbed molecule, far too high. The methods' agreement is therefore also counted without it."], "members": [{"member": "at two bonded surface atoms (In–H and Sb–H)", "r²SCAN+rVV10": 1.12, "HSE06-D3(BJ)": 1.22, "rev-vdW-DF2": 1.02, "RPBE": 1.02, "ωB97M-V": 1.46}, {"member": "at two top atoms that face each other across a trough (In–H and Sb–H)", "r²SCAN+rVV10": 0.59, "HSE06-D3(BJ)": 0.68, "rev-vdW-DF2": 0.47, "RPBE": 0.5, "ωB97M-V": 0.98}], "agreement": {"margin": 0.03, "all methods but RPBE": {"on_each_member's_sign": {"agree": 2, "disagree": 0}, "on_each_pair's_order": {"agree": 1, "disagree": 0}}, "all methods": {"on_each_member's_sign": {"agree": 2, "disagree": 0}, "on_each_pair's_order": {"agree": 1, "disagree": 0}}, "HSE06-D3(BJ) against r²SCAN+rVV10": {"on_each_member's_sign": {"agree": 2, "disagree": 0}, "on_each_pair's_order": {"agree": 1, "disagree": 0}, "mean_difference": 0.095, "mean_absolute_difference_as_percent_of_the_mean_size": 11.1, "mean_absolute_difference_in_changes_between_members_as_percent_of_their_mean_size": 1.9}, "rev-vdW-DF2 against r²SCAN+rVV10": {"on_each_member's_sign": {"agree": 2, "disagree": 0}, "on_each_pair's_order": {"agree": 1, "disagree": 0}, "mean_difference": -0.11, "mean_absolute_difference_as_percent_of_the_mean_size": 12.9, "mean_absolute_difference_in_changes_between_members_as_percent_of_their_mean_size": 3.8}, "ωB97M-V against r²SCAN+rVV10": {"on_each_member's_sign": {"agree": 2, "disagree": 0}, "on_each_pair's_order": {"agree": 1, "disagree": 0}, "mean_difference": 0.365, "mean_absolute_difference_as_percent_of_the_mean_size": 42.7, "mean_absolute_difference_in_changes_between_members_as_percent_of_their_mean_size": 9.4}, "RPBE against r²SCAN+rVV10": {"on_each_member's_sign": {"agree": 2, "disagree": 0}, "on_each_pair's_order": {"agree": 1, "disagree": 0}, "mean_difference": -0.095, "mean_absolute_difference_as_percent_of_the_mean_size": 11.1, "mean_absolute_difference_in_changes_between_members_as_percent_of_their_mean_size": 1.9}}}, {"quantity": "the reaction energy, in eV", "methods_and_checks": ["Plane-wave PAW DFT on slabs in the DFT code, with no zero-point terms. A learned potential proposed the structures, r²SCAN+rVV10 converged them, and any other method is a single point on those. This sort of step missed our check against measurements. Against 6 measured barriers to the desorption of H₂ from Si, Ge and diamond, and of HCl and HBr from Ge, with zero-point terms added and the lowest of our mechanisms for each, r²SCAN+rVV10 was off by 0.33 eV on average (15% of their mean size), and too high in 4. On the same structures the error was 0.34 eV (15%) in HSE06-D3(BJ), 0.43 eV (19%) in rev-vdW-DF2, 0.49 eV (21%) in RPBE. Of 8 differences over 0.3 eV between those cases, r²SCAN+rVV10 had the right sign in 8, and was off by 0.63 eV (39%) on average. Most of the references rest on desorption peaks with an assumed prefactor, and are uncertain by about 15%. The largest misses, on diamond, are each for one mechanism. RPBE has no dispersion term, so can put a state that dispersion binds, as it does a large adsorbed molecule, far too high. The methods' agreement is therefore also counted without it."], "members": [{"member": "at two bonded surface atoms (In–H and Sb–H)", "r²SCAN+rVV10": -0.32, "HSE06-D3(BJ)": -0.25, "rev-vdW-DF2": -0.43, "RPBE": -0.58, "ωB97M-V": -0.18}, {"member": "at two top atoms that face each other across a trough (In–H and Sb–H)", "r²SCAN+rVV10": -0.64, "HSE06-D3(BJ)": -0.59, "rev-vdW-DF2": -0.71, "RPBE": -0.85, "ωB97M-V": -0.55}], "agreement": {"margin": 0.03, "all methods but RPBE": {"on_each_member's_sign": {"agree": 2, "disagree": 0}, "on_each_pair's_order": {"agree": 1, "disagree": 0}}, "all methods": {"on_each_member's_sign": {"agree": 2, "disagree": 0}, "on_each_pair's_order": {"agree": 1, "disagree": 0}}, "HSE06-D3(BJ) against r²SCAN+rVV10": {"on_each_member's_sign": {"agree": 2, "disagree": 0}, "on_each_pair's_order": {"agree": 1, "disagree": 0}, "mean_difference": 0.06, "mean_absolute_difference_as_percent_of_the_mean_size": 12.5, "mean_absolute_difference_in_changes_between_members_as_percent_of_their_mean_size": 6.2}, "rev-vdW-DF2 against r²SCAN+rVV10": {"on_each_member's_sign": {"agree": 2, "disagree": 0}, "on_each_pair's_order": {"agree": 1, "disagree": 0}, "mean_difference": -0.09, "mean_absolute_difference_as_percent_of_the_mean_size": 18.7, "mean_absolute_difference_in_changes_between_members_as_percent_of_their_mean_size": 12.5}, "ωB97M-V against r²SCAN+rVV10": {"on_each_member's_sign": {"agree": 2, "disagree": 0}, "on_each_pair's_order": {"agree": 1, "disagree": 0}, "mean_difference": 0.115, "mean_absolute_difference_as_percent_of_the_mean_size": 24.0, "mean_absolute_difference_in_changes_between_members_as_percent_of_their_mean_size": 15.6}, "RPBE against r²SCAN+rVV10": {"on_each_member's_sign": {"agree": 2, "disagree": 0}, "on_each_pair's_order": {"agree": 1, "disagree": 0}, "mean_difference": -0.235, "mean_absolute_difference_as_percent_of_the_mean_size": 49.0, "mean_absolute_difference_in_changes_between_members_as_percent_of_their_mean_size": 15.6}}}]}